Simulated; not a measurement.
{"formula": "Rb4KCuSb2", "space_group": "R-3m", "property": "relaxed structure and formation energy", "method": {"name": "r²SCAN+rVV10", "program": "dft"}, "notes": ["A learned potential took the relaxation's first steps, and DFT finished it. No distortion of lower symmetry was looked for, except any that an order of spins or orbitals brings, so the crystal may be unstable against one.", "The values with spin–orbit coupling rest on a further run, with no atom moved. All the others leave it out.", "The hull is built from a list of measured and predicted phases of these elements, in the same method. Most of those were relaxed by a learned potential and then loosely by DFT, which in a few left the potential's cell as it was.", "In our tests the cohesive energies of 22 transition metals missed by 0.4 eV per atom on average, and a compound carries its elements' errors in proportion.", "A label such as Rb1 counts that element's sites, in the structure's order.", "The formation energy is relative to bcc Rb, bcc K, fcc Cu and rhombohedral Sb.", "Our list of phases has no other structure of this formula, so none was compared.", "Without spin–orbit coupling, a narrow gap in r²SCAN+rVV10 of a compound of Sb, Te, Hg or Tl can be too wide as well as too narrow."], "structure": {"cell": {"a": 6.116, "c": 28.431}, "sites": [["Rb", "6c", 0, 0, 0.1394], ["Rb", "6c", 0, 0, 0.284], ["K", "3a", 0, 0, 0], ["Cu", "3b", 0, 0, 0.5], ["Sb", "6c", 0, 0, 0.4129]], "relaxed_in": "r²SCAN+rVV10", "before_relaxation": {"source": "a calculated one from the Open Quantum Materials Database", "space_group": "R-3m", "cell": {"a": 6.22, "c": 28.922}, "sites": [["Rb", "6c", 0, 0, 0.1358], ["Rb", "6c", 0, 0, 0.2835], ["K", "3a", 0, 0, 0], ["Cu", "3b", 0, 0, 0.5], ["Sb", "6c", 0, 0, 0.4126]]}}, "values": {"formation_energy_eV_per_atom": -0.451, "energy_above_hull_meV_per_atom": 25, "cohesive_energy_eV_per_atom": 2.2, "band_gap_eV": 1.13, "gap_is_direct": false, "least_direct_gap_eV": 1.27, "density_g_per_cm3": 3.72, "volume_Å3_per_atom": 38.37, "magnetic_order": "none", "formation_energy_with_spin_orbit_eV_per_atom": -0.451, "band_gap_with_spin_orbit_eV": 1.11, "least_direct_gap_with_spin_orbit_eV": 1.15, "dimensions_of_bonding": 3, "is_polar": false, "nearest_neighbours_Å": {"Cu–Sb": 2.48, "Rb–Cu": 3.61, "Rb–Sb": 3.63, "Rb–K": 3.8}, "neighbours": {"Rb1": "3 Cu at 3.61 Å, 7 Rb (3 at 3.86, 1 at 4.11 and 3 at 4.36 Å), 3 Sb at 3.92 Å and 1 K at 3.96 Å", "Rb2": "4 Sb (3 at 3.63 and 1 at 3.66 Å), 3 K at 3.80 Å and 4 Rb (1 at 4.11 and 3 at 4.36 Å)", "K": "8 Rb (6 at 3.80 and 2 at 3.96 Å) and 6 Sb at 4.19 Å", "Cu": "2 Sb at 2.48 Å (180° apart) and 6 Rb at 3.61 Å", "Sb": "1 Cu at 2.48 Å, 7 Rb (3 at 3.63, 1 at 3.66 and 3 at 3.92 Å) and 3 K at 4.19 Å"}, "lowest_mixture_of_other_formulas": [{"formula": "Rb5CuSb2", "space_group": "R-3m", "share_of_atoms": 0.5, "formation_energy_eV_per_atom": -0.463, "structure_is_by_analogy": true}, {"formula": "Rb3K2CuSb2", "space_group": "R-3m", "share_of_atoms": 0.5, "formation_energy_eV_per_atom": -0.49, "structure_is_from": "OQMD"}], "energy_above_that_mixture_meV_per_atom": 25}, "notes_on_the_results": {"notes": ["No moments survive from a start with parallel spins.", "The band gap is indirect, from the zone-boundary point k = (0.5, 0, 0.5) to Γ. The least direct gap lies at Γ. Here k is in the reciprocal axes of the conventional cell."], "on_the_method": {"known_error": "On compounds with a large volume per atom in our tests, it missed measured formation enthalpies by 0.06 eV per atom and volumes by 1.7% on average. Its competing phases and elements may have used any of our builds. Put on one zero, their energies agreed within 0.13 meV per atom in nine of ten, but about one magnetic run in fifty ended in another state."}}, "run_times": {"relaxation_and_ground_state": ["The learned potential PET-MAD, first guess at the structure, which DFT may not use (8 atoms): 14 s on 4 vCPUs (Intel Xeon).", "r²SCAN+rVV10 single point, 2 runs (8 atoms): 5 s (25 k-points) and 12 s (32 k-points, spin-polarised) on 4 vCPUs (Intel Xeon).", "r²SCAN+rVV10 relaxation (8 atoms, 32 k-points, 6 steps): 27 s on 4 vCPUs (Intel Xeon).", "r²SCAN+rVV10 relaxation (8 atoms, 196 k-points, 2 steps): 8 s on 16 vCPUs (Intel Xeon).", "r²SCAN+rVV10 single point with band energies, 2 runs (8 atoms, 32 k-points): 19 s (bands at 19 k-points) and 20 s (bands at 40 k-points) on 4 vCPUs (Intel Xeon).", "r²SCAN+rVV10+SOC single point with band energies (8 atoms, 25 k-points, bands at 8 k-points): 4 s on 16 vCPUs (AMD EPYC).", "Together these used 9.7 vCPU-minutes."]}}